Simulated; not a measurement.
{"formula": "Zr6GaBi2", "space_group": "P-62m", "property": "Bader charges", "method": {"name": "r²SCAN, with Bader's analysis of the density", "program": "our DFT code", "known_error": "In our tests on over 100 crystals, our DFT code's and VASP's mean charges of an element differed by 0.01 e in the median, and by about 0.3 e at most, in perchlorates, where our DFT code's match a calculation with all the electrons."}, "notes": ["A Bader charge is not an oxidation state: in a salt it's usually smaller, and in an alloy it also counts how the atoms share the space.", "Our own script averages the atoms' charges, and gives any maximum of the density on a bond between two like atoms of a non-metal or metalloid to those atoms.", "Electrons between the atoms, as in an electride, count as an atom's unless the density has a maximum there.", "The values leave out spin–orbit coupling."], "structure": {"cell": {"a": 7.709, "c": 3.996}, "sites": [["Zr", "3f", 0.3941, 0, 0], ["Zr", "3g", 0.7613, 0, 0.5], ["Ga", "1a", 0, 0, 0], ["Bi", "2d", "1/3", "2/3", 0.5]], "relaxed_in": "r²SCAN", "starting_structure": "a calculated one from the Open Quantum Materials Database"}, "values": {"mean_charges_e": {"Zr": 0.91, "Ga": -1.96, "Bi": -1.74}, "mean_basin_volumes_Å3": {"Zr": 19.2, "Ga": 23.7, "Bi": 33.4}}, "ground_state": {"method": "r²SCAN", "program": "our DFT code", "energy_above_hull_meV_per_atom": 0, "magnetic_order": "none"}, "run_times": {"this_property": ["Our DFT code, r²SCAN single point with Bader charges (9 atoms, 637 k-points): 54 s on 4 vCPUs (AMD EPYC)."]}}